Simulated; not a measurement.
{"formula": "YSbSe3", "space_group": "P2_1/m", "property": "point defect", "of": {"defect": "N on Se's site", "site": ["Se", "2e", 0.1, 0.25, 0.6569]}, "method": {"name": "HSE06 supercell at one k-point, with the atoms held where r²SCAN+rVV10 left them after a search in PBEsol, and corrected for its size", "program": "VASP 6.6.1, with our DFT code for the band gap and the permittivities, and pydefect 0.10.1 for the correction"}, "notes": ["Only the nearest neighbours are listed, so longer bonds may be left out.", "A shallow level's depth isn't the hybrid's own, since the model takes its mass and permittivity from the study in r²SCAN.", "The remaining notes are on the crystal's structure and ground state.", "Without spin–orbit coupling, a narrow gap in r²SCAN+rVV10 of a compound of Sb, Te, Hg or Tl can be too wide as well as too narrow."], "caution": "Some of these results are doubtful; see the notes after them.", "structure": {"cell": {"a": 7.237, "b": 4.044, "c": 9.69, "beta": 90.37}, "sites": [["Y", "2e", 0.0745, 0.25, 0.1839], ["Sb", "2e", 0.4128, 0.25, 0.7979], ["Se", "2e", 0.1, 0.25, 0.6569], ["Se", "2e", 0.4211, 0.25, 0.3424], ["Se", "2e", 0.7718, 0.25, 0.9921]], "relaxed_in": "r²SCAN+rVV10", "starting_structure": "a calculated one from the Alexandria database"}, "values": {"host_band_gap_eV": 1.33, "stable_charges": [0, -1], "transition_levels": [{"charges": "0/-1", "above_valence_band_eV": 0.04, "below_conduction_band_eV": 1.3, "kind": "shallow acceptor"}]}, "ground_state": {"method": "r²SCAN+rVV10", "program": "our DFT code", "energy_above_hull_meV_per_atom": 30, "magnetic_order": "none"}, "notes_on_the_results": {"notes": ["Charges from +1 to −1 were calculated, in a supercell of 50 atoms whose images lie 10.9 Å apart. There, at one mean-value k-point, away from Γ, VASP relaxed twelve defect structures with PBEsol, and then, with r²SCAN+rVV10, the best at each charge that the defect held. A relaxation stops, often at its first step in the second functional, once it is predicted to gain under 4 meV more in the first or 8 meV in the second, and that gain is counted. One that runs out of steps may have up to 50 meV left. The size correction (after Kumagai and Oba) uses a static permittivity of 8 to 28 by axis. Of three sites it is on the one that is lowest at a charge of −1, by 0.31 and 0.35 eV in PBEsol. Its other charges were started only there, and on another site its levels may differ.", "VASP then ran HSE06 on two of the defect's structures and on the perfect cell, with the atoms held. Those are the states that were stable in r²SCAN or might become so, and the hybrid hasn't tested any other charge. The valence-band top is the perfect cell's highest level, moved by r²SCAN's step from its k-point to the true top, and the gap of 1.3 eV is HSE06's by our DFT code. These values leave out spin–orbit coupling, which narrows the ground state's gap by 0.05 eV.", "As the Fermi level rises through the gap, the defect's charge goes from 0 to −1. (0/−1) is shallow: no deeper state of its hole was found, and a hydrogen-like model with a calculated band mass of 0.69 free-electron masses binds it by roughly 0.035 eV. No positive state was found to be stable in the gap.", "Counting from the valence-band top, the study from r²SCAN+rVV10's energies, in the same gap, has (0/−1) shallow, about 0.035 eV from the valence-band top by a hydrogen-like model.", "At a charge of −1, it has 1 Sb at 2.02 Å and 2 Y at 2.21 Å, where Se had 1 Sb at 2.64 Å and 2 Y at 2.84 Å, and lies 0.8 Å off the site.", "In HSE06 some of the charge is in a band at a charge of 0, so that state is left out.", "These further numbers aren't settled. A state at a charge of 0 isn't counted, since some of the charge is in a band. If it is counted, then by HSE06's own states, at 0 and −1, (0/−1) lies 0.05 eV above the valence-band top. The energy of so spread a hole depends on the cell. At its one k-point, the perfect crystal's highest filled level lies 0.26 eV below the valence-band top, and the hole gains up to 0.09 eV by exchange with itself."], "on_the_method": {"known_error": "Only two deep acceptors' levels were checked, which were 0.06 and 0.13 eV deeper than measured."}}, "run_times": {"this_property": ["Our DFT code, r²SCAN single point, 2 runs (10 atoms): 13 s (36 k-points) and 20 s (140 k-points) on 4 vCPUs (AMD EPYC).", "Our DFT code, r²SCAN single point with band energies (10 atoms, 36 k-points, bands at 86 k-points): 12 s on 16 vCPUs (AMD EPYC).", "Our DFT code, r²SCAN single point with band energies, 2 runs (10 atoms, 36 k-points): 12 s (bands at 22 k-points) and 22 s (bands at 29 k-points) on 4 vCPUs (AMD EPYC).", "Our DFT code, HSE06 single point with band energies (10 atoms, 72 k-points, bands at 3 k-points): 4.0 min on 16 vCPUs (Intel Xeon).", "Our DFT code, r²SCAN single point with band energies (10 atoms, 72 k-points, bands at 4 k-points): 11 s on 4 vCPUs (Intel Xeon 6975P-C).", "Our DFT code, r²SCAN DFPT Γ-point phonons, permittivity and Born charges with their ground state (10 atoms, 96 k-points, further k-points of its own for the field's response): 68 s on 16 vCPUs (AMD EPYC).", "pydefect, finite-size charge corrections, 13 runs: 2 to 4 s each on 4 vCPUs, summing to 37 s.", "Its runs, timed or not, include those on the perfect crystal, and the semilocal search for the defect's structures."]}}